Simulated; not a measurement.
{"formula": "YP", "space_group": "Fm-3m", "property": "band gap", "method": {"name": "HSE06, without phonons or spin–orbit coupling", "program": "dft", "known_error": "In our tests HSE06 closed several narrow gaps, of up to 0.3 eV, and an optical one of 0.75 eV. A zero can also be false where the real crystal has a lower symmetry."}, "structure": {"cell": {"a": 5.683}, "sites": [["Y", "4a", 0, 0, 0], ["P", "4b", 0.5, 0.5, 0.5]], "relaxed_in": "r²SCAN", "starting_structure": "a measured one from the Crystallography Open Database"}, "values": {"band_gap_eV": 0.0}, "measured": ["Measured: band gap 1.0 eV."], "ground_state": {"method": "r²SCAN", "program": "dft", "energy_above_hull_meV_per_atom": 0, "band_gap_eV": 0.0, "magnetic_order": "none"}, "notes_on_the_results": {"notes": ["The valence and conduction bands overlap, by at least 0.37 eV."]}, "run_times": {"this_property": ["HSE06 single point with band energies (2 atoms, 7×7×7 k-mesh, bands at 1 k-point): 10 s on 16 vCPUs (AMD EPYC)."]}}